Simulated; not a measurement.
{"material": "amorphous Zn₅₂Sn₃₇W₁₁ oxide", "family": "amorphous oxide semiconductors", "design": {"base": "Zn", "second": "W", "second_percent": 11, "third": "Sn", "third_percent": 37, "fourth": null, "fourth_percent": 0}, "nominal_atomic_percent": {"O": 61.39, "Sn": 14.29, "W": 4.25, "Zn": 20.08}, "method": "One cell of this glass, which learned potentials quenched from the melt and DFT then relaxed. One cell's values scatter about the glass's. Springs kept the hot anions from pairing. So fast a quench leaves more disorder than a real glass has, and the composition may really crystallise or unmix. VASP then calculated the cells in r²SCAN+rVV10 at one k-point, without spin. A cell counts as relaxed if no force is over 0.15 eV/Å. A learned potential proposes how the ions follow a strain or a field, and directions in which it slides are pinned. That can leave one cell's modulus a fifth too high. The moduli are Voigt's averages, an upper bound. Neighbours are counted within 1.32 times the cation's usual distance to its three nearest anions, and their means are over the cations. The mean bond length averages each kind of bond's median. The formation energy is from the elements' crystals and molecules, whose runs had their own cutoff and k-meshes, with no correction. The electrons' responses are plain r²SCAN's. ε∞ is from our DFT code, by perturbation theory on a 3×3×3 mesh, with the cells as VASP had relaxed them. The ions' part of κ is VASP's, with Born charges from a finite field at one k-point. The spectrum is VASP's, of independent electrons on a 3×3×3 mesh, with the empty bands raised by HSE06's shift. Tauc's line is fitted where α is 30,000 to 200,000 per cm, and no gap is given where it ends well below the cells' lowest transitions. The index is at 633 nm, from our DFT code's ε∞, with that spectrum's dispersion.", "check_against_measurements": {"summary": "Against measurements on dense films and bulk glasses of oxides and oxynitrides, this method's mean error, and its root-mean-square error in a change, were: density 1% low and 5% (45 cases); Young's modulus 18% low and 21% (29 cases); index 1% high and 3% (34 cases); dielectric constant κ 3% low and 37% (76 cases); Tauc gap 13% low and 23% (31 cases, and 1 with no value). Over amorphous materials of all sorts, they were 1% high and 2% for 50 bond lengths, and 1% high and 13% for 53 coordination numbers. No formation energy or thermal conductivity was compared. Those cases had ε∞ from VASP's finite field at one k-point, so the index and κ with our DFT code's ε∞ haven't been compared with measurements.", "properties": {"density": {"bar": "met", "least_change_taken_as_resolved": "12%"}, "Young's modulus": {"bar": "missed, with an error in a change of 21% (23% among films), against a bar of 11% and 64% for predicting no change", "least_change_taken_as_resolved": "26%"}, "refractive index": {"bar": "missed, with an error in a change of 4.1% among films, against a bar of 3.5% and 19% for predicting no change", "least_change_taken_as_resolved": "7%"}, "dielectric constant κ": {"bar": "missed, with an error in a change of 37% (45% among films), against a bar of 15% and 90% for predicting no change", "least_change_taken_as_resolved": "57%"}, "mean bond length": {"bar": "missed, with an error in a change of 2.7% among films, against a bar of 2% and 22% for predicting no change", "least_change_taken_as_resolved": "4%"}, "mean coordination number": {"bar": "missed, with an error in a change of 13% (15% among films), against a bar of 10% and 69% for predicting no change", "least_change_taken_as_resolved": "17%"}}}, "atoms_in_the_cell": {"O": 63, "Sn": 14, "W": 5, "Zn": 20}, "density_g_per_cm3": 6.527, "youngs_modulus_gpa": 97.896, "mean_coordination": 5.256, "mean_bond_length_angstrom": 2.016, "formation_energy_ev_per_atom": -1.797, "static_dielectric_constant": 17.538, "refractive_index": 2.116, "tauc_gap_ev": 3.323, "bulk_modulus_gpa": 106.146, "shear_modulus_gpa": 36.358, "electronic_dielectric_constant": 4.281, "hse06_gap_between_levels_at_gamma_ev": 3.173, "failures": [], "structure_from_the_learned_potential": {"cubic_cell_side_angstrom": 10.778, "positions_angstrom": {"O": [[5.483, 9.441, 6.818], [1.597, 2.552, 3.181], [1.809, 5.442, 5.184], [9.058, 4.15, 1.084], [7.337, 8.458, 0.735], [4.464, 9.513, 4.358], [2.676, 6.487, 10.269], [0.878, 0.451, 7.479], [0.212, 7.237, 7.393], [6.775, 4.753, 5.171], [1.242, 9.14, 9.4], [0.471, 7.887, 1.114], [6.647, 5.291, 2.395], [7.228, 4.159, 9.285], [6.821, 7.799, 3.525], [9.48, 9.516, 2.465], [2.454, 5.714, 7.877], [6.009, 3.217, 0.83], [7.268, 0.476, 5.372], [3.708, 6.048, 2.229], [9.307, 6.16, 5.21], [10.475, 8.565, 5.079], [1.741, 3.198, 8.329], [3.257, 1.392, 10.544], [1.376, 10.747, 2.01], [3.934, 3.736, 3.745], [1.102, 5.621, 2.053], [5.9, 6.376, 10.506], [5.693, 10.49, 10.538], [9.405, 3.423, 4.314], [10.679, 4.644, 7.089], [7.798, 3.08, 6.911], [2.49, 8.538, 6.49], [10.181, 0.746, 4.717], [5.488, 5.907, 7.387], [4.123, 0.76, 2.673], [8.616, 6.281, 10.562], [7.076, 9.204, 8.712], [6.909, 10.399, 2.523], [2.199, 0.178, 4.892], [3.524, 8.967, 1.414], [9.517, 9.405, 7.226], [7.704, 8.18, 6.029], [3.643, 0.059, 8.089], [3.437, 3.585, 6.297], [4.044, 7.966, 8.756], [0.245, 5.526, 9.982], [6.09, 1.822, 8.829], [1.111, 2.79, 5.549], [0.228, 0.82, 10.355], [8.157, 1.556, 0.003], [4.565, 1.201, 5.492], [8.538, 6.496, 7.83], [8.49, 0.73, 8.219], [9.11, 6.924, 2.568], [1.128, 3.241, 0.472], [6.61, 2.206, 3.403], [1.946, 8.098, 3.449], [9.939, 1.799, 2.191], [3.925, 4.196, 9.784], [9.535, 3.092, 9.121], [4.566, 6.656, 4.929], [9.342, 9.441, 10.177]], "Sn": [[4.56, 6.005, 9.162], [5.08, 9.652, 8.875], [10.013, 2.505, 0.213], [2.818, 9.921, 3.111], [1.982, 7.69, 8.343], [5.745, 0.407, 4.001], [7.143, 4.968, 0.415], [1.938, 4.493, 9.879], [3.662, 10.185, 6.181], [10.475, 10.356, 8.794], [7.609, 10.052, 6.887], [10.181, 6.0, 1.036], [3.008, 2.255, 4.76], [2.388, 7.256, 1.389]], "W": [[1.56, 4.295, 6.651], [10.583, 2.194, 3.834], [9.544, 7.5, 6.328], [7.749, 2.475, 8.586], [7.821, 8.777, 2.363]], "Zn": [[9.612, 5.114, 8.747], [7.549, 2.909, 4.974], [2.194, 1.28, 8.781], [7.662, 10.458, 10.339], [4.792, 4.813, 5.624], [2.402, 4.833, 3.203], [0.453, 10.279, 5.832], [1.948, 1.635, 1.219], [7.31, 1.865, 1.656], [5.789, 7.559, 6.098], [7.956, 5.74, 3.81], [5.263, 6.694, 3.053], [0.07, 9.82, 0.832], [5.429, 3.732, 2.624], [4.828, 2.51, 10.178], [4.147, 10.748, 0.795], [2.7, 7.204, 5.045], [8.182, 7.795, 9.524], [7.286, 5.213, 7.034], [10.72, 8.038, 3.212]]}}, "structure_relaxed_by_dft": {"cubic_cell_side_angstrom": 10.76, "positions_angstrom": {"O": [[5.48, 9.427, 6.805], [1.593, 2.572, 3.164], [1.797, 5.422, 5.179], [9.048, 4.16, 1.106], [7.329, 8.454, 0.708], [4.466, 9.497, 4.35], [2.674, 6.483, 10.258], [0.879, 0.467, 7.457], [0.23, 7.211, 7.375], [6.764, 4.756, 5.159], [1.251, 9.133, 9.373], [0.464, 7.891, 1.106], [6.64, 5.292, 2.399], [7.161, 4.11, 9.303], [6.765, 7.843, 3.507], [9.455, 9.538, 2.449], [2.453, 5.691, 7.862], [6.003, 3.182, 0.85], [7.274, 0.44, 5.346], [3.697, 6.017, 2.203], [9.329, 6.153, 5.156], [10.463, 8.565, 5.063], [1.731, 3.196, 8.326], [3.249, 1.405, 10.542], [1.372, 10.738, 2.033], [3.939, 3.736, 3.753], [1.07, 5.629, 2.067], [5.89, 6.36, 10.51], [5.684, 10.476, 10.534], [9.382, 3.441, 4.305], [10.641, 4.604, 7.056], [7.787, 3.074, 6.911], [2.495, 8.522, 6.483], [10.131, 0.758, 4.739], [5.481, 5.901, 7.376], [4.096, 0.787, 2.69], [8.594, 6.252, 10.521], [7.067, 9.185, 8.7], [6.891, 10.432, 2.467], [2.199, 0.178, 4.892], [3.528, 8.956, 1.414], [9.506, 9.359, 7.231], [7.703, 8.155, 6.004], [3.628, 0.057, 8.086], [3.418, 3.545, 6.295], [4.043, 7.959, 8.762], [0.256, 5.539, 9.955], [6.071, 1.761, 8.784], [1.099, 2.761, 5.53], [0.228, 0.834, 10.336], [8.14, 1.558, 10.738], [4.568, 1.196, 5.49], [8.536, 6.474, 7.8], [8.499, 0.725, 8.187], [9.052, 6.965, 2.536], [1.123, 3.258, 0.482], [6.593, 2.2, 3.42], [1.948, 8.084, 3.442], [9.936, 1.799, 2.195], [3.933, 4.184, 9.771], [9.504, 3.108, 9.125], [4.549, 6.643, 4.912], [9.341, 9.417, 10.148]], "Sn": [[4.563, 5.997, 9.153], [5.077, 9.647, 8.863], [9.992, 2.512, 0.234], [2.818, 9.902, 3.113], [1.987, 7.672, 8.331], [5.745, 0.4, 3.996], [7.129, 4.944, 0.431], [1.946, 4.489, 9.871], [3.66, 10.17, 6.179], [10.464, 10.349, 8.775], [7.609, 10.022, 6.877], [10.156, 6.016, 1.021], [3.013, 2.241, 4.731], [2.383, 7.251, 1.395]], "W": [[1.556, 4.268, 6.642], [10.567, 2.202, 3.855], [9.54, 7.478, 6.307], [7.732, 2.452, 8.591], [7.808, 8.77, 2.344]], "Zn": [[9.611, 5.106, 8.723], [7.533, 2.899, 4.981], [2.188, 1.281, 8.789], [7.661, 10.428, 10.326], [4.768, 4.801, 5.613], [2.387, 4.792, 3.164], [0.452, 10.261, 5.815], [1.953, 1.657, 1.249], [7.254, 1.769, 1.651], [5.789, 7.539, 6.064], [7.962, 5.714, 3.801], [5.247, 6.682, 3.042], [0.069, 9.833, 0.836], [5.441, 3.72, 2.641], [4.839, 2.493, 10.155], [4.138, 10.745, 0.805], [2.68, 7.177, 5.044], [8.184, 7.782, 9.501], [7.277, 5.199, 7.012], [10.7, 8.058, 3.194]]}}, "run_times": ["r²SCAN response to a field in our DFT code, 4 runs (98 to 102 atoms): 31 to 40 s each on one H100."]}